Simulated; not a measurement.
{"formula": "Rh5AgGa4", "space_group": "P4/mmm", "property": "optical response and colour of a metal", "method": {"name": "r²SCAN", "program": "dft", "known_error": "In our tests on 21 metals, its reflectance near 633 nm missed the measured one by 4 percentage points in the median, but by 19 to 28 in copper, TiN and AuAl₂, and in an earlier test by 38 in VN."}, "notes": ["The spectrum is that of independent particles, without local fields or spin–orbit coupling. The free electrons' damping isn't calculated, but taken as 0.1 eV. The transitions between bands are smeared by 0.1 eV, and their lifetimes, which would smooth peaks and dips, are left out.", "A reflectance is a flat surface's at normal incidence, and the colour is that of its mirror reflection in daylight. They and ε are means over polarisations. The film is free-standing and has that mean ε, and the sunlight is AM1.5G. The sphere is far smaller than the wavelength, and a value for a range is a mean over photon energy.", "The lowest plasmon is taken as the first energy at which ε₁ rises through zero with an ε₂ under 2, or under 5 if that zero is sharp. The strongest peak of energy loss can lie far higher. Over 8 eV ε₁ often grazes zero, so the plasmon can be many eV wide, and another zero could have counted. Its energy hasn't been tested against measurement."], "values": {"unscreened_plasma_energy_of_free_electrons_eV": 4.37, "least_unscreened_plasma_energy_over_polarisations_eV": 3.47, "polarisation_of_plasmon_and_onset": "across c", "lowest_plasmon_eV": 13.34, "interband_onset_eV": null, "reflectance_percent": {"450 nm": 50, "550 nm": 49, "633 nm": 51, "650 nm": 52}, "permittivity_at_633_nm": {"ε1": 0.1, "ε2": 17}, "interband_ε2": {"0.5 eV": 43, "0.75 eV": 28, "1 eV": 27, "1.25 eV": 27, "1.5 eV": 22, "2 eV": 16, "3 eV": 13, "5 eV": 5.0}, "colour_CIELAB": {"L*": 76, "a*": 0, "b*": 0, "C*": 0}, "sunlight_absorbed_by_an_opaque_piece_percent": 44, "daylight_through_a_10_nm_film_percent": 27, "width_of_hyperbolic_range_eV": 0.0, "absorption_of_a_small_sphere_in_water_um2_per_um3": {"400 to 700 nm": 16, "700 to 1350 nm": 6.0}, "mean_interband_ε2_from_800_to_2500_nm": 28}, "structure": {"cell": {"a": 2.996, "c": 15.552}, "sites": [["Rh", "1a", 0, 0, 0], ["Rh", "2g", 0, 0, 0.1906], ["Rh", "2g", 0, 0, 0.3792], ["Ag", "1d", 0.5, 0.5, 0.5], ["Ga", "2h", 0.5, 0.5, 0.0978], ["Ga", "2h", 0.5, 0.5, 0.2943]], "relaxed_in": "r²SCAN", "starting_structure": "a calculated one from the Alexandria database"}, "ground_state": {"method": "r²SCAN", "program": "dft", "energy_above_hull_meV_per_atom": 2, "magnetic_order": "none"}, "notes_on_the_results": {"notes": ["The free electrons' plasma energy is 4.37 eV (4.8 across c and 3.5 along c). The plasmon is given for light polarised across c, where the crystal conducts best. That polarisation's ε₁ first rises through zero at 1.67 eV, but with an ε₂ of 21 that is too damped to count as a plasmon. The lowest zero that is sharp, or has little loss, is the plasmon at 13.34 eV.", "For light polarised across c, the ε₂ of the transitions between bands is already over 1 at 0.3 eV, the lowest energy that is looked at, so no onset is given. A clear window, in which it stays under 1 just above the plasmon, is looked for only where the plasmon lies under 5 eV.", "At 633 nm, by axis, ε is 0.88 + 18i across c and −1.5 + 13i along c. Depending on the polarisation, it reflects 52% across c and 49% along c, a contrast of 2 points by the unrounded values.", "Between 0.5 and 5 eV, a small sphere of it in water absorbs with its most prominent peak at 4.72 eV, where its cross-section for each volume is 59 μm² per μm³ and ε is 0.33 + 5.4i for the polarisation that absorbs most. The sphere's plasmon needs ε₁ near −3.5 and a small ε₂.", "From 2.85 eV to 3.66 eV, ε₁ is negative for one polarisation and positive for another, and that is the widest of several such stretches. But to count as hyperbolic it has to be larger in size than ε₂ in both, and no such range is 0.05 eV wide. Within that stretch it comes nearest at 2.96 eV, where ε is −1.8 + 13i across c and 0.83 + 12i along c."]}, "run_times": {"this_property": ["r²SCAN single point with independent-particle optics (10 atoms, 400 k-points, 149 bands, k·p interpolation between the k-points): 1.8 min on 4 vCPUs (AMD EPYC)."]}}